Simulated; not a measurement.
{"formula": "CaGeO3", "space_group": "Pnma", "property": "the elastic constants, and the bulk, shear and Young's moduli", "method": {"name": "small strains, starting from the crystal as relaxed in r²SCAN+D4", "program": "our DFT code", "run_in": "r²SCAN+D4", "as_run": ["Our DFT code strained the relaxed crystal, in r²SCAN+D4."], "in_general": "The cell is strained slightly along each independent direction, its atoms are relaxed, and the elastic constants are read from the stresses, in the ground state's own method and magnetic order. The moduli are Hill's means for a dense polycrystal at 0 K. They say how a perfect crystal gives at first, and nothing of when it yields or breaks. Our DFT code, VASP or ABINIT gives the forces and stresses, and our own scripts fit the constants to them. Outside our DFT code they also relax the atoms, and they correct VASP's stress for its cutoff."}, "notes": ["Our DFT code strained the relaxed crystal, in r²SCAN+D4."], "values": {"bulk_modulus_in_GPa": 203, "shear_modulus_in_GPa": 118, "Young's_modulus_in_GPa": 297}, "structure": {"cell": {"a": 5.275, "b": 7.432, "c": 5.249}, "sites": [["Ca", "4c", 0.0353, 0.25, 0.4929], ["Ge", "4a", 0, 0, 0], ["O", "4c", 0.4881, 0.25, 0.5681], ["O", "8d", 0.2143, 0.5354, 0.7134]], "relaxed_in": "r²SCAN+D4", "starting_structure": "a calculated one from the Materials Project"}, "notes_on_the_results": {"notes": ["Elastic constants in GPa (atoms relaxed under strains of about 1%, x along a and y in the plane of a and b): C₁₁ = 346, C₁₂ = 129, C₁₃ = 116, C₂₂ = 339, C₂₃ = 148, C₃₃ = 352, C₄₄ = 135, C₅₅ = 97.5, C₆₆ = 152.", "A polycrystal, by Hill's mean: bulk modulus 203 GPa, shear modulus 118 GPa, Young's modulus 297 GPa, Poisson's ratio 0.26.", "A scan of these strained cells with the program dftd4 found no sharp step in D4."]}, "run_times": {"this_calculation": ["Our DFT code, r²SCAN+D4 relaxation in a fixed cell for the elastic constants, 7 runs (20 atoms, 96 k-points): from 7 s (2 steps) to 23 s (5 steps) on 16 vCPUs, summing to 96 s.", "dftd4, D4 dispersion coefficients under strain (20 atoms): 2 s on 4 vCPUs (AMD EPYC).", "Together these used 26 vCPU-minutes."]}}